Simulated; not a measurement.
{"formula": "TiVCrMn", "space_group": "P4mm", "property": "orbital make-up of the electronic states", "method": {"name": "r²SCAN, with Löwdin's projections of the states", "program": "our DFT code", "known_error": "In our tests on 61 crystals, our DFT code and VASP agreed within 0.05 eV on a centre and 1 point on a share nine times in ten, but another choice of orbitals often changes a share by 10 to 60% of itself, and typically moves a centre by 0.1 eV, or by 0.3 for an early metal's d and 0.7 for a metal's p."}, "notes": ["Our DFT code projects the states on free atoms' orbitals, made orthogonal by Löwdin's method, and our own script averages over energy, so counts and shares are approximate.", "A shell's centre is the mean energy of the middle 80% of its filled states, over all its element's atoms, and its marks are the means around their 10% and 90% points. Its count includes its share of the bonds, so a formally empty shell has one too.", "Energies are from the Fermi level, and states are counted down to −12 eV, or −17 for Ti 3d, V 3d and Cr 3d. A shell may have gaps between its marks, so its centre is a mean and needn't be a level. Weight in a distant band can pull a mark far out, and the centre too.", "Densities of states are of both spins, and are converged to about 5%, except beside narrow peaks and in dips. Those at the Fermi level are averaged over about 0.1 eV, so beside a steep edge they take in its tail.", "The rest of the states lies in shells that aren't named, such as most elements' outer s, or in no orbital, as between the atoms. Most metals' empty p shells aren't projected on, so their neighbours' counts and shares take in part of that weight.", "The remaining notes are on the crystal's structure and ground state.", "r²SCAN puts the magnetic metals Cr, Fe and Co too low in energy beside many of their compounds, so one that has been made can seem unstable, most of all where that element is among its competing phases.", "r²SCAN can give a metal moments that are too large, or that the real one lacks, and can choose the wrong order."], "structure": {"cell": {"a": 3.018, "c": 6.095}, "sites": [["Ti", "1a", 0, 0, 0], ["V", "1a", 0, 0, 0.5051], ["Cr", "1b", 0.5, 0.5, 0.7368], ["Mn", "1b", 0.5, 0.5, 0.2698]], "relaxed_in": "r²SCAN", "starting_structure": "a calculated one from the Alexandria database"}, "values": {"filled_shells": {"Ti 3d": {"electrons_per_atom": 2.9, "centre_eV": -1.63, "lower_mark_eV": -3.3, "upper_mark_eV": -0.4}, "V 3d": {"electrons_per_atom": 3.9, "centre_eV": -1.7, "lower_mark_eV": -3.3, "upper_mark_eV": -0.4}, "Cr 3d": {"electrons_per_atom": 5.2, "centre_eV": -1.72, "lower_mark_eV": -3.1, "upper_mark_eV": -0.7}, "Mn 3d": {"electrons_per_atom": 5.8, "centre_eV": -2.29, "lower_mark_eV": -3.5, "upper_mark_eV": -0.7}}, "states_at_the_fermi_level_per_eV_per_atom": 0.83, "mean_states_per_eV_per_atom_in_ranges_from_the_fermi_level": {"−1.5 to 0 eV": 1.32, "−0.3 to 0 eV": 0.85, "0 to 0.3 eV": 0.76, "0 to 1.5 eV": 0.74}, "shares_at_the_fermi_level_percent": {"Ti 3d": 25, "Mn 3d": 21, "Cr 3d": 21, "V 3d": 14, "the rest": 20}, "states_at_the_fermi_level_per_eV_per_atom_of_its_element": {"Ti 3d": 0.82, "V 3d": 0.45, "Cr 3d": 0.7, "Mn 3d": 0.7}}, "ground_state": {"method": "r²SCAN", "program": "our DFT code", "energy_above_hull_meV_per_atom": 51, "magnetic_order": "ferrimagnetic"}, "notes_on_the_results": {"notes": ["Within 1.5 eV of the Fermi level the density of states, per eV and atom and averaged over about 0.1 eV, is highest (1.77) at −1.15 eV. Within 1.5 eV of the Fermi level it is lowest (0.62) at +0.50 eV."]}, "run_times": {"this_property": ["Our DFT code, r²SCAN single point with density of states (4 atoms, 864 k-points, 5,324-point k-mesh for the density of states, spin-polarised): 2.2 min on 4 vCPUs (Intel Xeon)."]}}